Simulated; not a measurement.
{"formula": "Y2SiO4Se", "space_group": "Pbcm", "property": "relaxed structure and formation energy", "method": {"name": "r²SCAN", "program": "dft", "known_error": "On oxides and halides in our tests, it missed measured formation enthalpies by 0.07 eV per atom and volumes by 1% on average. Its competing phases and elements may have used one too. Put on one zero, their energies agreed within 0.13 meV per atom in nine of ten, but about one magnetic run in fifty ended in another state."}, "notes": ["A learned potential took the relaxation's first steps, and DFT finished it. No distortion of lower symmetry was looked for, except any that an order of spins or orbitals brings, so the crystal may be unstable against one.", "The hull is built from a list of measured and predicted phases of these elements, in the same method. Most of those were relaxed by a learned potential and then loosely by DFT, which in a few left the potential's cell as it was.", "In our tests the cohesive energies of 22 transition metals missed by 0.4 eV per atom on average, and a compound carries its elements' errors in proportion.", "A label such as Y1 counts that element's sites, in the structure's order.", "Our list of phases has no other structure of this formula, so none was compared.", "The gap in r²SCAN is typically 20 to 30% too narrow, by our tests."], "structure": {"cell": {"a": 6.01, "b": 6.942, "c": 10.796}, "sites": [["Y", "4c", 0.1082, 0.25, 0], ["Y", "4d", 0.3688, 0.5292, 0.25], ["Si", "4c", 0.6128, 0.25, 0], ["O", "8e", 0.2244, 0.5693, 0.0315], ["O", "8e", 0.4467, 0.2396, 0.6201], ["Se", "4d", 0.0751, 0.8738, 0.25]], "relaxed_in": "r²SCAN", "before_relaxation": {"source": "a calculated one from the Open Quantum Materials Database", "space_group": "Pbcm", "cell": {"a": 6.018, "b": 6.948, "c": 10.767}, "sites": [["Y", "4c", 0.1072, 0.25, 0], ["Y", "4d", 0.3678, 0.5294, 0.25], ["Si", "4c", 0.612, 0.25, 0], ["O", "8e", 0.2242, 0.5683, 0.0322], ["O", "8e", 0.4447, 0.2403, 0.6211], ["Se", "4d", 0.078, 0.8778, 0.25]]}}, "values": {"formation_energy_eV_per_atom": -3.299, "energy_above_hull_meV_per_atom": 0, "cohesive_energy_eV_per_atom": 6.65, "band_gap_eV": 3.04, "gap_is_direct": false, "least_direct_gap_eV": 3.09, "density_g_per_cm3": 5.14, "volume_Å3_per_atom": 14.08, "magnetic_order": "none", "dimensions_of_bonding": 3, "is_polar": false, "nearest_neighbours_Å": {"Si–O": 1.63, "Y–O": 2.35, "Y–Se": 2.88}, "neighbours": {"Y1": "6 O (2 at 2.35, 2 at 2.38 and 2 at 2.41 Å), 2 Si at 2.98 and 3.03 Å and 2 Se at 3.04 Å [2 more Se at 3.76 Å]", "Y2": "6 O (2 at 2.38, 2 at 2.40 and 2 at 2.53 Å), 3 Se (1 at 2.88, 1 at 2.97 and 1 at 3.51 Å) and 2 Si at 3.11 Å", "Si": "4 O (2 at 1.63 and 2 at 1.64 Å) [SiO₄ tetrahedron, angles 104 to 120°]", "O1": "1 Si at 1.63 Å and 3 Y (1 at 2.35, 1 at 2.38 and 1 at 2.53 Å)", "O2": "1 Si at 1.64 Å and 3 Y (1 at 2.38, 1 at 2.40 and 1 at 2.41 Å)", "Se": "5 Y (4 at 2.88 to 3.04 and 1 at 3.51 Å)"}, "shortest_distances_of_other_pairs_Å": {"Y–Y": 3.67, "Si–Si": 3.73}, "lowest_mixture_of_other_formulas": [{"formula": "Y2Si2O7", "space_group": "C2/m", "share_of_atoms": 0.688, "formation_energy_eV_per_atom": -3.505, "structure_is_from": "the Materials Project"}, {"formula": "Y2Se3", "space_group": "Fddd", "share_of_atoms": 0.156, "formation_energy_eV_per_atom": -2.198, "structure_is_from": "the Materials Project"}, {"formula": "Y2O2Se", "space_group": "P-3m1", "share_of_atoms": 0.156, "formation_energy_eV_per_atom": -3.421, "structure_is_from": "the Materials Project"}], "energy_above_that_mixture_meV_per_atom": -11}, "measured": ["Measured: density 5.187 g/cm³ (orthorhombic, calculated from X-ray cell)."], "notes_on_the_results": {"notes": ["Through its 6 O and 2 Se, Y1 shares faces with 2 Y, edges with 4 Y and 2 Si, and corners with 6 Y and 2 Si. Through its 6 O and 3 Se, Y2 shares faces with 4 Y, edges with 2 Y and 2 Si, and corners with 8 Y and 2 Si. Through its 4 O, Si shares edges with 4 Y, and corners with 4 Y.", "The formation energy is relative to hcp Y (ferromagnetic in r²SCAN, unlike the real metal; the moments lower that metal by about 40 meV per Y atom), diamond Si, O₂ molecules and trigonal Se.", "The relaxed crystal is itself among the listed phases, one from OQMD.", "No moments survive from a start with parallel spins.", "The band gap is indirect, from Γ to the zone-boundary point k = (0.5, 0, 0). The least direct gap lies at the zone-boundary point k = (0.5, 0, 0). Here k is in the reciprocal axes of the conventional cell."]}, "run_times": {"relaxation_and_ground_state": ["The learned potential PET-MAD, first guess at the structure, which DFT may not use (32 atoms): 17 s on 4 vCPUs (AMD EPYC).", "r²SCAN single point (32 atoms, 24 k-points, spin-polarised): 39 s on 4 vCPUs (AMD EPYC).", "r²SCAN single point (32 atoms, 90 k-points): 13 s on 16 vCPUs (AMD EPYC).", "r²SCAN relaxation (32 atoms, 24 k-points, 6 steps): 18 s on 16 vCPUs (AMD EPYC).", "r²SCAN single point with band energies, 2 runs (32 atoms, 24 k-points): 12 s (bands at 25 k-points) and 19 s (bands at 58 k-points) on 16 vCPUs (AMD EPYC).", "Together these used 20 vCPU-minutes."]}}